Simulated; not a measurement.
{"formula": "Ga5As3S3", "space_group": "Pmm2", "property": "point defect", "of": {"defect": "Ni on Ga's site", "site": ["Ga", "1a", 0, 0, 0]}, "method": {"name": "r²SCAN supercell at one k-point, searched from several starting structures in PBEsol, corrected for its size, and set against HSE06's band edges", "program": "VASP 6.6.1, with our DFT code for the band edges and the permittivity, and pydefect 0.10.1 for the correction", "known_error": "Twenty-nine levels of Ti to Cu, nearly all in tetrahedral semiconductors, were 0.2 eV from measured ones on average, but both in gaps of over 3.5 eV were 0.8 too high; formation energies were 0.5 eV off for Schottky and Frenkel pairs, nearly all in halides, and a like calculation of neutral oxygen vacancies was 0.8 eV off."}, "notes": ["Where Ni has a partly filled d or f shell, its levels are less sure, since r²SCAN misplaces such a shell.", "The remaining notes are on the crystal's structure and ground state.", "The gap in r²SCAN is typically 20 to 30% too narrow, by our tests."], "caution": "Some of these results are doubtful; see the notes after them.", "structure": {"cell": {"a": 3.884, "b": 11.606, "c": 5.577}, "sites": [["Ga", "1a", 0, 0, 0], ["Ga", "2g", 0, 0.3454, 0.0274], ["Ga", "2h", 0.5, 0.1748, 0.5042], ["As", "1c", 0.5, 0, 0.2597], ["As", "2g", 0, 0.1767, 0.7627], ["S", "1b", 0, 0.5, 0.7964], ["S", "2h", 0.5, 0.3401, 0.2738]], "relaxed_in": "r²SCAN", "starting_structure": "a calculated one, made by putting other elements into a structure from the Materials Project or the Crystallography Open Database and relaxing it with the learned potential PET-OMat"}, "values": {"host_band_gap_eV": 1.71, "stable_charges": [0, -1, -2], "transition_levels": [{"charges": "0/-1", "above_valence_band_eV": 0.48, "below_conduction_band_eV": 1.23}, {"charges": "-1/-2", "above_valence_band_eV": 1.33, "below_conduction_band_eV": 0.38}], "formation_energy_with_fermi_level_at_valence_band_top_eV": {"+1": 1.34, "0": 1.31, "-1": 1.79, "-2": 3.12, "-3": 5.16}, "formation_energy_with_fermi_level_in_mid_gap_eV": 0.93, "growth_for_these_energies": {"favours_the_defect": "most", "chemical_potentials_from_elements_at_0_K_eV": {"Ni": -0.36, "Ga": -0.67}, "in_equilibrium_with": ["the phases into which the crystal would decompose, in its place", "solid GaAs from the Materials Project", "solid NiAs₂ from the Materials Project", "solid Ni₁₁As₈ from the Materials Project"]}, "unpaired_electrons": {"0": 3, "-1": 2, "-2": 1}, "capture_of_a_carrier": {"charge_before": 0, "captures": "electron", "zero_phonon_line_eV": 1.23, "relaxation_energy_eV": 0.22, "mean_phonon_energy_meV": 23, "huang_rhys_factor": 9.5, "classical_barrier_to_nonradiative_capture_eV": 1.18, "emission_peak_if_radiative_eV": 1.01, "emission_width_at_300_K_eV": 0.26}}, "ground_state": {"method": "r²SCAN", "program": "our DFT code", "energy_above_hull_meV_per_atom": 20, "magnetic_order": "none"}, "notes_on_the_results": {"notes": ["Charges from +1 to −3 were calculated, in a supercell of 55 atoms whose images lie 9.6 Å apart. There, at one mean-value k-point, away from Γ, VASP relaxed 25 defect structures with PBEsol, and then, with r²SCAN, the best at each charge that the defect held. A relaxation stops, often at its first step in the second functional, once it is predicted to gain under 4 meV more in the first or 8 meV in the second, and that gain is counted. One that runs out of steps may have up to 50 meV left. The size correction (after Kumagai and Oba) uses a static permittivity of 10.2 to 12.7 by axis. Of three sites it is on the one that is lowest at a charge of −1, by 0.14 and 0.84 eV in PBEsol. Its other charges were started only there, and on another site its levels may differ.", "Aligned by the mean electrostatic potential, HSE06's valence-band top lies 0.19 eV below r²SCAN's, and its conduction-band bottom 0.23 eV above r²SCAN's, whose gap is 1.29 eV with the supercell's settings. Unless it is said below, a deep level stays put while those edges move, so its depth changes by that edge's shift.", "No positive state was found to be stable in the gap (though the crossing (+1/0) lies only 0.04 eV inside the valence band).", "At a charge of −1, with two unpaired electrons and 69% of the atoms' spin on one Ni, it has 4 As at 2.31 to 2.34 Å, where Ga had 4 As at 2.43 Å. At a charge of −2, with one unpaired electron and 75% of the atoms' spin on one Ni, it has 4 As at 2.29 Å, where Ga had 4 As at 2.43 Å. At a charge of 0, with three unpaired electrons and 55% of the atoms' spin on one Ni, it has 4 As at 2.31 to 2.34 Å, where Ga had 4 As at 2.43 Å.", "These energies put the crystal 20 meV per atom above its competing phases of other formulas, which is within the functional's error, so it is taken as level with them, which narrows the chemical potentials' range or fixes them.", "At a charge of 0 the defect can capture an electron from the conduction-band bottom, which frees 1.23 eV. The atoms then move, by 2.7 amu^½ Å in mass-weighted distance, and give 0.22 eV to phonons, so the emission peaks at 1.01 eV. Of that relaxation, 0.06 eV is the correction for the cell's size, mostly for the ions' polarisation beyond it. The motion and its forces are only those within the cell. By the forces that set off that motion, the phonons' mean energy is 23 meV, and so the Huang–Rhys factor is 9.5. That makes the band 0.17 eV wide at half its height in the cold, and 0.26 eV at 300 K. The two states' parabolas cross 1.2 eV up, which is the classical barrier to capture without light. Any error in HSE06's gap passes into these energies. Stiff modes rule the phonons' mean energy, so the Huang–Rhys factor is a lower bound. This isn't the light of a transition within Ni's own d or f shells, which wasn't calculated. In our tests in GaN, this method's emission peaks were 0.15 to 0.9 eV too low.", "With the Fermi level less than 0.15 eV below the conduction-band bottom its energy is below zero, so it would form until it had pushed the Fermi level back.", "At a charge of +1, where it isn't stable, the last carriers may be the band's own, which only so small a cell holds near the defect. Only the nearest neighbours are listed, so longer bonds may be left out."]}, "run_times": {"this_property": ["Our DFT code, r²SCAN single point (11 atoms, 32 k-points): 12 s on 4 vCPUs (Intel Xeon).", "Our DFT code, HSE06 single point with band energies (11 atoms, 64 k-points, bands at 4 k-points): 1.8 min on 16 vCPUs (AMD EPYC).", "Our DFT code, r²SCAN single point with band energies (11 atoms, 72 k-points, bands at 4 k-points): 20 s on 4 vCPUs (Intel Xeon).", "Our DFT code, r²SCAN DFPT Γ-point phonons, permittivity and Born charges with their ground state (11 atoms, 100 k-points, further k-points of its own for the field's response): 2.2 min on 16 vCPUs (Intel Xeon).", "pydefect, finite-size charge corrections, 28 runs: 2 to 3 s each on 4 vCPUs (AMD EPYC), summing to 77 s.", "Its runs, timed or not, include those on the perfect crystal, and any on an element, but not those behind its hull of competing phases."]}}